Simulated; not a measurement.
{"formula": "CsAcMnSe3", "space_group": "Cmcm", "property": "relaxed structure and formation energy", "method": {"name": "r²SCAN+rVV10", "program": "dft", "known_error": "On compounds with a large volume per atom in our tests, it missed measured formation enthalpies by 0.06 eV per atom and volumes by 1.7% on average."}, "notes": ["A learned potential took the relaxation's first steps, and DFT finished it. No distortion of lower symmetry was looked for, except any that an order of spins or orbitals brings, so the crystal may be unstable against one.", "The values with spin–orbit coupling rest on a further run, with no atom moved and the spins started along c. All the others leave it out.", "The hull is built from a list of measured and predicted phases of these elements, in the same method. Most of those were relaxed by a learned potential and then loosely by DFT, which in a few left the potential's cell as it was.", "In our tests the cohesive energies of 22 transition metals missed by 0.4 eV per atom on average, and a compound carries its elements' errors in proportion.", "A label such as Se1 counts that element's sites, in the structure's order.", "Our list of phases has no other structure of this formula, so none was compared.", "Actinium has no stable isotope, so this crystal is radioactive.", "Its gap is called direct or indirect in the zone of the magnetic cell, which is twice as large as the crystal's primitive cell and folds its bands.", "Without a U, the gap in r²SCAN+rVV10 of a compound with moments on an open d shell can be several times too narrow.", "r²SCAN+rVV10 can choose the wrong magnetic order, or give one to a crystal that really has none."], "values": {"formation_energy_eV_per_atom": -1.702, "energy_above_hull_meV_per_atom": 44, "cohesive_energy_eV_per_atom": 4.4, "band_gap_eV": 2.18, "gap_is_direct": false, "least_direct_gap_eV": 2.21, "density_g_per_cm3": 5.22, "volume_Å3_per_atom": 34.56, "magnetic_order": "antiferromagnetic", "kind_of_order_is_decided_in_this_method": true, "net_moment_μB_per_formula_unit": 0.0, "formation_energy_with_spin_orbit_eV_per_atom": -1.7, "band_gap_with_spin_orbit_eV": 2.16, "dimensions_of_bonding": 3, "is_polar": false, "nearest_neighbours_Å": {"Mn–Se": 2.5, "Ac–Se": 3.1, "Cs–Se": 3.68}, "neighbours": {"Cs": "8 Se (2 at 3.68, 4 at 3.72 and 2 at 4.25 Å) and 2 Mn at 4.07 Å [1 more Se at 4.82 Å]", "Mn": "4 Se (2 at 2.50 and 2 at 2.65 Å) [MnSe₄ tetrahedron, angles 106 to 116°]", "Ac": "6 Se at 3.10 Å [AcSe₆ octahedron, angles 84 to 96°]", "Se1": "2 Mn at 2.65 Å (115° apart), 2 Ac at 3.10 Å and 2 Cs at 3.68 Å", "Se2": "1 Mn at 2.50 Å, 2 Ac at 3.10 Å and 3 Cs (2 at 3.72 and 1 at 4.25 Å)"}, "shortest_distances_of_other_pairs_Å": {"Mn–Ac": 3.79}, "lowest_mixture_of_other_formulas": [{"formula": "Cs2Mn3Se4", "space_group": "Ibam", "share_of_atoms": 0.5, "formation_energy_eV_per_atom": -1.233, "structure_is_from": "the Materials Project"}, {"formula": "Ac2Se3", "space_group": "Pnma", "share_of_atoms": 0.278, "formation_energy_eV_per_atom": -2.384, "structure_is_by_analogy": true}, {"formula": "CsAcSe2", "space_group": "R-3m", "share_of_atoms": 0.222, "formation_energy_eV_per_atom": -2.103, "structure_is_from": "Alexandria"}], "energy_above_that_mixture_meV_per_atom": 44}, "structure": {"cell": {"a": 4.476, "b": 15.474, "c": 11.976}, "sites": [["Cs", "4c", 0, 0.2606, 0.25], ["Mn", "4c", 0, 0.5409, 0.25], ["Ac", "4a", 0, 0, 0], ["Se", "4c", 0, 0.9491, 0.25], ["Se", "8f", 0, 0.3738, 0.573]], "relaxed_in": "r²SCAN+rVV10", "before_relaxation": {"source": "a guess, made by putting other elements into another crystal's structure, and relaxing or resizing it with learned potentials", "space_group": "Cmcm", "cell": {"a": 4.476, "b": 16.248, "c": 11.982}, "sites": [["Cs", "4c", 0, 0.2608, 0.25], ["Mn", "4c", 0, 0.5402, 0.25], ["Ac", "4a", 0, 0, 0], ["Se", "4c", 0, 0.9501, 0.25], ["Se", "8f", 0, 0.3783, 0.5717]]}}, "notes_on_the_results": {"notes": ["Through its 4 Se, Mn shares edges with 4 Ac, and corners with 2 Mn (Mn–Se–Mn 115°). Through its 6 Se, Ac shares edges with 4 Mn and 2 Ac, and corners with 2 Ac (Ac–Se–Ac 151°). That count leaves out Cs.", "The formation energy is relative to bcc Cs, antiferromagnetic δ-Mn (lower in r²SCAN+rVV10 than its usual form), fcc Ac and trigonal Se.", "The relaxed crystal is itself among the listed phases, one built by analogy with a form of CsSmMnSe₃."]}, "run_times": {"relaxation_and_ground_state": ["The learned potential PET-OMat, first guess at the structure, which DFT may not use (12 atoms): 16 s on 4 vCPUs (Intel Xeon).", "r²SCAN+rVV10 single point, 6 runs (12 atoms, spin-polarised): from 37 s (30 k-points, light settings) to 90 s (24 k-points) on 4 vCPUs, summing to 5.1 min.", "r²SCAN+rVV10 single point, 9 runs (spin-polarised): from 22 s (24 atoms, 12 k-points, light settings) to 79 s (24 atoms, 48 k-points) on 16 vCPUs (Intel Xeon), summing to 5.6 min.", "r²SCAN+rVV10 relaxation, 2 runs (spin-polarised): 3.4 min (12 atoms, 24 k-points, 10 steps) and 3.4 min (24 atoms, 12 k-points, 4 steps) on 16 vCPUs (Intel Xeon).", "r²SCAN+rVV10 single point with band energies, 3 runs (24 atoms, spin-polarised): from 90 s (48 k-points, bands at 22 k-points) to 3.6 min (48 k-points, bands at 63 k-points) on 16 vCPUs (Intel Xeon), summing to 6.9 min.", "r²SCAN+rVV10+SOC single point with band energies (24 atoms, 8 k-points, bands at 14 k-points): 14 min on 16 vCPUs (Intel Xeon).", "Together these used 9.2 vCPU-hours."]}}